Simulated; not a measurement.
{"formula": "Mo2N", "space_group": "I4_1/amd", "property": "the elastic constants, and the bulk, shear and Young's moduli", "method": {"name": "small strains, starting from the crystal as relaxed in LDA", "program": "our DFT code", "run_in": "LDA", "as_run": ["Our DFT code strained the relaxed crystal, in LDA."], "in_general": "The cell is strained slightly along each independent direction, its atoms are relaxed, and the elastic constants are read from the stresses, in the ground state's own method and magnetic order. The moduli are Hill's means for a dense polycrystal at 0 K. They say how a perfect crystal gives at first, and nothing of when it yields or breaks. Our DFT code, VASP or ABINIT gives the forces and stresses, and our own scripts fit the constants to them. Outside our DFT code they also relax the atoms, and they correct VASP's stress for its cutoff."}, "notes": ["Our DFT code strained the relaxed crystal, in LDA."], "caution": "Some of these results are doubtful; see the notes after them.", "values": {"bulk_modulus_in_GPa": 335, "shear_modulus_in_GPa": 117, "Young's_modulus_in_GPa": 314}, "structure": {"origin_choice": 2, "cell": {"a": 4.19, "c": 7.912}, "sites": [["Mo", "8e", 0, 0.25, 0.1356], ["N", "4a", 0, 0.75, 0.125]], "relaxed_in": "LDA", "starting_structure": "a measured one from the Crystallography Open Database"}, "notes_on_the_results": {"notes": ["Elastic constants in GPa (atoms relaxed under strains of about 2%, x along a and y in the plane of a and b): C₁₁ = 628, C₁₂ = 173, C₁₃ = 250, C₃₃ = 434, C₄₄ = 71.6, C₆₆ = 162.", "A polycrystal, by Hill's mean: bulk modulus 335 GPa, shear modulus 117 GPa, Young's modulus 314 GPa, Poisson's ratio 0.34.", "The constants are rough, as the different strains' results disagree by up to 33 GPa.", "A strain moves atoms by up to 0.07 Å, so a constant may depend on the strain's size."], "on_the_method": {"caveats": ["The constants are rough, as the different strains' results disagree by up to 33 GPa."]}}, "run_times": {"this_calculation": ["Our DFT code, LDA relaxation in a fixed cell for the elastic constants, 5 runs (6 atoms, 16×16×16 k-mesh): from 10 s (3 steps) to 3.2 min (16 steps) on 16 vCPUs, summing to 5.1 min.", "Our DFT code, LDA single point for the elastic constants (6 atoms, 16×16×16 k-mesh): 5 s on 4 vCPUs (AMD EPYC).", "Together these used 82 vCPU-minutes."]}}